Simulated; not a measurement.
{"formula": "Na4Pd3PaO8", "space_group": "C2/m", "property": "relaxed structure and formation energy", "method": {"name": "r²SCAN", "program": "dft", "known_error": "On compounds of Pa to Cm in our tests, with or without rVV10, it missed over 50 measured formation enthalpies by 0.07 to 0.08 eV per atom and 147 volumes by 2.2% on average. Its competing phases and elements may have used any of our builds. Put on one zero, their energies agreed within 0.13 meV per atom in nine of ten, but about one magnetic run in fifty ended in another state."}, "notes": ["A learned potential took the relaxation's first steps, and DFT finished it. No distortion of lower symmetry was looked for, except any that an order of spins or orbitals brings, so the crystal may be unstable against one.", "The values with spin–orbit coupling rest on a further run, with no atom moved and the spins started along c. All the others leave it out. With Pa to Cm we haven't tested the coupling's effect on the formation energy against measurement, and it can differ much between functionals and between programs.", "The hull is built from a list of measured and predicted phases of these elements, in the same method. Most of those were relaxed by a learned potential and then loosely by DFT, which in a few left the potential's cell as it was.", "In our tests the cohesive energies of 22 transition metals missed by 0.4 eV per atom on average, and a compound carries its elements' errors in proportion.", "In our tests the cohesive energies of Th to Cm missed by up to 1 eV per atom.", "A label such as Na1 counts that element's sites, in the structure's order.", "The formation energy is relative to bcc Na, fcc Pd (ferromagnetic in r²SCAN, unlike the real metal; the moments lower that metal by about 10 meV per Pd atom), tetragonal Pa and O₂ molecules.", "Our list of phases has no other structure of this formula, so none was compared.", "Few compounds of Pa have been made, so a missing competing phase is likelier than usual.", "Protactinium has no stable isotope, so this crystal is radioactive.", "Without a U, r²SCAN can turn an insulating oxide or halide with moments into a metal.", "r²SCAN can give a metal moments that are too large, or that the real one lacks, and can choose the wrong order."], "caution": "Some of these results are doubtful; see the notes after them.", "structure": {"cell": {"a": 12.677, "b": 6, "c": 6.344, "beta": 119.17}, "sites": [["Na", "2a", 0, 0, 0], ["Na", "2b", 0, 0.5, 0], ["Na", "4f", 0.25, 0.25, 0.5], ["Pd", "2c", 0, 0, 0.5], ["Pd", "4e", 0.25, 0.25, 0], ["Pa", "2d", 0, 0.5, 0.5], ["O", "4i", 0.2797, 0, 0.8309], ["O", "4i", 0.2889, 0, 0.2513], ["O", "8j", 0.0372, 0.241, 0.3161]], "relaxed_in": "r²SCAN", "before_relaxation": {"source": "a calculated one from the Alexandria database", "space_group": "C2/m", "cell": {"a": 12.903, "b": 6.059, "c": 6.427, "beta": 118.53}, "sites": [["Na", "2a", 0, 0, 0], ["Na", "2b", 0, 0.5, 0], ["Na", "4f", 0.25, 0.25, 0.5], ["Pd", "2c", 0, 0, 0.5], ["Pd", "4e", 0.25, 0.25, 0], ["Pa", "2d", 0, 0.5, 0.5], ["O", "4i", 0.2815, 0, 0.8337], ["O", "4i", 0.2932, 0, 0.2529], ["O", "8j", 0.0382, 0.2423, 0.3184]]}}, "values": {"formation_energy_eV_per_atom": -1.728, "energy_above_hull_meV_per_atom": 85, "cohesive_energy_eV_per_atom": 4.58, "band_gap_eV": 0.0, "states_at_fermi_level_per_eV_per_atom": 0.06, "unenhanced_sommerfeld_coefficient_mJ_per_K2_per_mol_of_atoms": 0.15, "density_g_per_cm3": 6.07, "volume_Å3_per_atom": 13.17, "magnetic_order": "ferromagnetic", "kind_of_order_is_decided_in_this_method": false, "net_moment_μB_per_formula_unit": 1.0, "formation_energy_with_spin_orbit_eV_per_atom": -1.736, "band_gap_with_spin_orbit_eV": 0.0, "states_at_fermi_level_with_spin_orbit_per_eV_per_atom": 0.07, "dimensions_of_bonding": 3, "is_polar": false, "nearest_neighbours_Å": {"Pd–O": 1.98, "Pa–O": 2.13, "Na–O": 2.33}, "neighbours": {"Na1": "6 O (4 at 2.33 and 2 at 3.20 Å), 2 Na at 3.00 Å and 2 Pd at 3.17 Å", "Na2 and Na3": "6 O at 2.36 to 2.46 Å [NaO₆ octahedron, angles 78 to 102°]", "Pd1": "4 O at 2.05 Å [PdO₄ square]", "Pd2": "4 O (2 at 1.98 and 2 at 2.07 Å) [PdO₄ square, angles 80 to 100°]", "Pa": "6 O (4 at 2.13 and 2 at 2.35 Å) [PaO₆ octahedron, uneven bonds, angles 83 to 97°]", "O1": "2 Pd at 1.98 Å (98° apart) and 3 Na at 2.46 Å", "O2": "2 Pd at 2.07 Å (93° apart), 1 Pa at 2.35 Å and 3 Na (2 at 2.40 and 1 at 3.20 Å)", "O3": "1 Pd at 2.05 Å, 1 Pa at 2.13 Å and 3 Na (1 at 2.33, 1 at 2.36 and 1 at 2.40 Å)"}, "shortest_distances_of_other_pairs_Å": {"Pd–Pd": 3.0, "Pd–Pa": 3.0, "Na–Pa": 3.17}, "lowest_mixture_of_other_formulas": [{"formula": "Na3PaO4", "space_group": "Fmmm", "share_of_atoms": 0.5, "formation_energy_eV_per_atom": -2.733, "structure_is_by_analogy": true}, {"formula": "NaPd3O4", "space_group": "Pm-3n", "share_of_atoms": 0.5, "formation_energy_eV_per_atom": -0.891, "structure_is_from": "the Materials Project"}], "energy_above_that_mixture_meV_per_atom": 85}, "notes_on_the_results": {"notes": ["The states at the Fermi level are averaged over about 0.1 eV. Its bands overlap so little that this average may be what gives it most of them, so they and the Sommerfeld coefficient are only rough.", "Through its 6 O, Na1 shares edges with 6 Na and 2 Pd, and corners with 4 Pd and 6 Pa. Through its 6 O, Na2 shares edges with 6 Na and 2 Pa, and corners with 8 Pd. Through its 6 O, Na3 shares edges with 6 Na, 2 Pd and 2 Pa, and corners with 6 Pd. Through its 4 O, Pd1 shares edges with 2 Na and 2 Pa, and corners with 8 Na. Through its 4 O, Pd2 shares edges with 2 Na and 2 Pd, and corners with 8 Na and 2 Pa. Through its 6 O, Pa shares edges with 6 Na and 2 Pd, and corners with 6 Na and 4 Pd.", "The magnetic order is undecided, since the lowest states are too close to rank with confidence.", "Any gap is under 0.05 eV, as the valence and conduction bands touch or nearly do. They are at most 0.01 eV apart.", "With spin–orbit coupling any gap is at most 0.04 eV."]}, "run_times": {"relaxation_and_ground_state": ["The learned potential PET-MAD, first guess at the structure, which DFT may not use (16 atoms): 10 s on 4 vCPUs (Intel Xeon).", "r²SCAN single point, 8 runs (16 atoms): from 16 s (60 k-points, light settings) to 32 s (48 k-points, spin-polarised) on 4 vCPUs (Intel Xeon), summing to 3.0 min.", "r²SCAN single point, 14 runs (spin-polarised): from 12 s (32 atoms, 30 k-points, light settings) to 2.8 min (64 atoms, 20 k-points, light settings) on 16 vCPUs, summing to 7.6 min.", "r²SCAN relaxation, 7 runs (spin-polarised): from 40 s (16 atoms, 180 k-points, 6 steps) to 4.0 min (64 atoms, 60 k-points, 2 steps) on 16 vCPUs, summing to 15 min.", "r²SCAN single point with band energies, 5 runs (16 atoms, 240 k-points, spin-polarised): from 17 s (bands at 196 k-points) to 33 s (bands at 15 k-points) on 16 vCPUs, summing to 2.0 min.", "r²SCAN single point with density of states (16 atoms, 5×5×5 k-mesh, 10×10×10 k-mesh for the density of states, spin-polarised): 61 s on 16 vCPUs (Intel Xeon).", "r²SCAN+SOC single point with density of states (16 atoms, 5×5×5 k-mesh, 10×10×10 k-mesh for the density of states): 7.6 min on 16 vCPUs (Intel Xeon).", "r²SCAN+SOC single point with band energies, 2 runs (16 atoms, 5×5×5 k-mesh): 17 s (bands at 18 k-points) and 28 s (with a search for the band edges over many further k-points) on 16 vCPUs (AMD EPYC).", "Together these used 9.2 vCPU-hours."]}}